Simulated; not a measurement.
{"formula": "Ca2Zn3In5", "space_group": "Ibam", "property": "electric field gradients and quadrupole couplings", "method": {"name": "r²SCAN", "program": "dft", "known_error": "In our tests on 74 crystals, 83 quadrupole couplings of various elements lay typically 10% from the measured ones, and within 25% four times in five, though small ones can be far off."}, "notes": ["The gradients are for atoms at rest. Vzz is the tensor's principal value of largest size. A coupling is the size of eQVzz/h, for the isotope's tabulated quadrupole moment Q (Stone, IAEA, INDC(NDS)-0833, 2021). A site's number counts its element's sites in the structure's order.", "Spin–orbit coupling is left out, which can move the gradients at and beside In. In our tests it moved some heavy elements' by next to nothing, and Bi's in Bi₂Se₃ by over half."], "caution": "Some of these results are doubtful; see the notes after them.", "structure": {"cell": {"a": 12.049, "b": 12.455, "c": 6.257}, "sites": [["Ca", "8j", 0.257, 0.1307, 0], ["Zn", "4a", 0, 0, 0.25], ["Zn", "8j", 0.1389, 0.3749, 0], ["In", "4b", 0.5, 0, 0.25], ["In", "8g", 0, 0.2492, 0.25], ["In", "8j", 0.1472, 0.8893, 0]], "relaxed_in": "r²SCAN", "starting_structure": "a guess, made by putting other elements into a known structure and scaling its cell"}, "values": {"sites": {"Ca": {"Vzz_1e21_V_per_m2": 1.03, "asymmetry": 0.15, "isotope": "43Ca", "quadrupole_coupling_size_MHz": 1.02, "highest_NQR_line_MHz": 0.218}, "Zn1": {"Vzz_1e21_V_per_m2": -2.43, "asymmetry": 0.3, "isotope": "67Zn", "quadrupole_coupling_size_MHz": 7.16, "highest_NQR_line_MHz": 2.11}, "Zn2": {"Vzz_1e21_V_per_m2": -2.86, "asymmetry": 0.01, "isotope": "67Zn", "quadrupole_coupling_size_MHz": 8.45, "highest_NQR_line_MHz": 2.53}, "In1": {"Vzz_1e21_V_per_m2": -8.55, "asymmetry": 0.15, "Vzz_axis": "along a", "isotope": "115In", "quadrupole_coupling_size_MHz": 160, "highest_NQR_line_MHz": 26.6}, "In2": {"Vzz_1e21_V_per_m2": -7.43, "asymmetry": 0.18, "Vzz_axis": "at 50° to its shortest bond (to Zn)", "isotope": "115In", "quadrupole_coupling_size_MHz": 139, "highest_NQR_line_MHz": 23.0}, "In3": {"Vzz_1e21_V_per_m2": -10.2, "asymmetry": 0.1, "Vzz_axis": "towards a neighbouring Zn", "isotope": "115In", "quadrupole_coupling_size_MHz": 190, "highest_NQR_line_MHz": 31.7}}}, "ground_state": {"method": "r²SCAN", "program": "dft", "energy_above_hull_meV_per_atom": 45, "magnetic_order": "none"}, "notes_on_the_results": {"notes": ["By Löwdin's projections, In1's p orbital along the axis of Vzz holds 1.10 electrons, and the two across it 0.79 each on average; In2's p orbital along the axis of Vzz holds 0.96 electrons, and the two across it 0.74 each on average; In3's p orbital along the axis of Vzz holds 1.10 electrons, and the two across it 0.88 each on average. These counts move charge from anions to cations, so they compare only between sites with like neighbours, and to about 0.03 electron. In our tests such counts followed large changes of a gradient, but not always those of about 10%.", "At Ca, Zn1 and Zn2, a coarser mesh of k-points may change the gradient by up to a quarter, or by 0.04 × 10²¹ V/m² where it is small."]}, "run_times": {"this_property": ["r²SCAN single point with electric field gradients, 2 runs (20 atoms): 21 s (192 k-points) and 66 s (500 k-points) on 16 vCPUs (Intel Xeon).", "r²SCAN single point (20 atoms, 192 k-points): 16 s on 16 vCPUs (AMD EPYC).", "Together these used 27 vCPU-minutes."]}}